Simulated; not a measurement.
{"formula": "CdSb", "space_group": "Pbca", "property": "relaxed structure and ground state", "method": {"name": "BEEF-vdW", "program": "VASP 6.6.1", "in_general": "The crystal is relaxed with density functional theory in VASP, a plane-wave PAW code, using BEEF-vdW, a nonlocal van der Waals functional that was trained on molecules, solids and surfaces, with spin. DFT starts from a learned potential's guess (PET-MAD or PET-OMat) where that lies near the starting structure, and from the starting structure too where the guess goes far. A few collinear magnetic orders are tried wherever a moment survives, and the relaxation keeps the starting symmetry unless such an order lowers it. All this is at 0 K, for perfectly ordered crystals, without zero-point energy, spin–orbit coupling or a Hubbard U. VASP gives the energies, forces and stresses, and our own optimiser moves the atoms and the cell, with the stress corrected for the finite cutoff."}, "structure": {"cell": {"a": 6.734, "b": 8.481, "c": 8.811}, "sites": [["Cd", "8c", 0.0522, 0.1236, 0.134], ["Sb", "8c", 0.1373, 0.5733, 0.8972]], "relaxed_in": "BEEF-vdW", "starting_structure": "a measured one from the Crystallography Open Database", "before_relaxation": {"space_group": "Pbca", "cell": {"a": 6.471, "b": 8.253, "c": 8.526}, "sites": [["Cd", "8c", 0.044, 0.119, 0.128], ["Sb", "8c", 0.136, 0.572, 0.892]]}}, "values": {"volume_Å3_per_atom": 31.45, "density_g_per_cm3": 6.18, "formation_energy_eV_per_atom": -0.051, "band_gap_eV": 0.0, "magnetic_order": "none"}, "measured": ["Measured at an unlisted temperature: a = 6.471 Å, b = 8.253 Å and c = 8.526 Å (Wyckoff, Crystal Structures, volume 1, 1963; COD 9008881). The relaxed volume is 10.5% larger. In the measured cell, the relaxed fractional coordinates put every atom within 0.09 Å of its measured place."], "notes_on_the_results": {"notes": ["Relaxed CdSb: space group Pbca, 16 atoms in the primitive cell, 31.45 Å³ per atom, 6.18 g/cm³", "Neighbours: Cd has 4 Sb at 2.88 to 3.27 Å and 1 Cd at 3.23 Å. Sb has 1 Sb at 2.87 Å and 4 Cd at 2.88 to 3.27 Å.", "Formation energy: −0.051 eV per atom, from hcp Cd (space group P6_3/mmc) and rhombohedral Sb (space group R-3m).", "Magnetism: no moments survive from a start with parallel spins.", "Band gap (BEEF-vdW): none, or under 0.05 eV, as the valence and conduction bands touch or nearly do. The density of states at the Fermi level, averaged over about 0.1 eV, is under 0.02 per eV per atom."]}, "run_times": {"this_calculation": ["VASP, BEEF-vdW single point, 3 runs (16 atoms): from 79 s (3×3×3 k-mesh, spin-polarised, light settings) to 3.2 min (54 k-points) on 32 vCPUs (AMD EPYC), summing to 7.2 min.", "The learned potential PET-OMat, finite-difference Hessian to precondition DFT's relaxation (16 atoms): 15 s on 4 vCPUs (AMD EPYC).", "VASP, BEEF-vdW relaxation (16 atoms, 24 k-points, 5 steps): 6.2 min on 32 vCPUs (AMD EPYC).", "VASP, BEEF-vdW single point with band energies (16 atoms, 54 k-points, bands at 395 k-points): 73 min on 32 vCPUs (AMD EPYC).", "Together these used 46 vCPU-hours."]}}